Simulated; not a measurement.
{"formula": "Gd3YO6", "space_group": "R-3", "property": "Bader charges", "method": {"name": "r²SCAN, with Bader's analysis of the density", "program": "our DFT code", "known_error": "In our tests on over 100 crystals, our DFT code's and VASP's mean charges of an element differed by 0.01 e in the median, and by about 0.3 e at most, in perchlorates, where our DFT code's match a calculation with all the electrons."}, "notes": ["A Bader charge is not an oxidation state: in a salt it's usually smaller, and in an alloy it also counts how the atoms share the space.", "Our own script averages the atoms' charges, and gives any maximum of the density on a bond between two like atoms of a non-metal or metalloid to those atoms.", "The remaining notes are on the crystal's structure and ground state.", "The gap in r²SCAN is typically 20 to 30% too narrow, by our tests.", "r²SCAN can choose the wrong magnetic order, or give one to a crystal that really has none."], "values": {"mean_charges_e": {"Gd": 2.12, "Y": 2.2, "O": -1.43}, "mean_basin_volumes_Å3": {"Gd": 15.5, "Y": 12.3, "O": 16.2}}, "structure": {"cell": {"a": 9.727, "c": 11.405}, "sites": [["Gd", "18f", 0.0386, 0.2658, 0.2096], ["Y", "3a", 0, 0, 0], ["Y", "3b", 0, 0, 0.5], ["O", "18f", 0.0279, 0.1868, 0.8719], ["O", "18f", 0.0269, 0.2168, 0.4036]], "relaxed_in": "r²SCAN", "starting_structure": "a calculated one from the Materials Project"}, "ground_state": {"method": "r²SCAN", "program": "our DFT code", "energy_above_hull_meV_per_atom": 15, "magnetic_order": "antiferromagnetic"}, "run_times": {"this_property": ["Our DFT code, r²SCAN single point with Bader charges (20 atoms, 128 k-points, spin-polarised): 37 s on 16 vCPUs (AMD EPYC)."]}}